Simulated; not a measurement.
{"formula": "Cs3EuSb2O6", "space_group": "P-3m1", "property": "refractive index and optical absorption", "method": {"name": "r²SCAN by independent particles, moved to HSE06's gap, without excitons, local fields, phonons or spin–orbit coupling", "program": "dft", "known_error": "We have no test on magnets, and in our tests on 54 other crystals with direct gaps over 1.2 eV, it missed the refractive index measured below the gap by 3% on average."}, "notes": ["Spin–orbit coupling, which is left out, splits a partly filled f shell, and may change the gap and this spectrum markedly.", "The onsets share the error of HSE06's gap. We have no test on trivalent europium, whose empty 4f level may set the gap, and in our tests on three chalcogenides of divalent europium, whose gaps start from 4f levels, HSE06 was 1 to 1.5 eV narrower than the measured gap.", "Coordinates of k are in the reciprocal axes of the conventional cell.", "The remaining notes are on the crystal's structure and ground state.", "r²SCAN puts Eu's filled 4f levels too high, which narrows the gap of a compound of divalent Eu or closes it, and its volume can be 5% too small. It also binds trivalent Eu too weakly, by about 0.6 eV for each Eu atom beyond its usual error, in our test against measurement.", "Beside the open 4f shell of trivalent Ce, Eu or Yb, the gap in r²SCAN usually opens at the 4f levels, and was 4 to 8 times too narrow in our tests on five oxides.", "r²SCAN can choose the wrong magnetic order, or give one to a crystal that really has none."], "caution": "The crystal's structure or ground state is in some doubt; see the notes after the results.", "structure": {"cell": {"a": 6.334, "c": 7.884}, "sites": [["Cs", "1a", 0, 0, 0], ["Cs", "2d", "1/3", "2/3", 0.3277], ["Eu", "1b", 0, 0, 0.5], ["Sb", "2d", "1/3", "2/3", 0.783], ["O", "6i", 0.1758, 0.8242, 0.671]], "relaxed_in": "r²SCAN", "starting_structure": "a guess, made by putting other elements into another crystal's structure, and relaxing or resizing it with learned potentials"}, "values": {"refractive_index_at_long_wavelengths": 1.9, "electronic_permittivity": 3.61, "refractive_index_at_589_nm": 2.08, "refractive_index_at_589_nm_by_polarisation": {"across c": 2.15, "along c": 1.93}, "birefringence_at_long_wavelengths": 0.111, "birefringence_at_589_nm": 0.224, "abbe_number": null, "onset_of_direct_absorption_at_1_per_μm_eV": 2.46, "onset_above_band_gap_eV": 0.16, "onset_of_direct_absorption_at_10_per_μm_eV": 2.46, "direct_absorption_at_589_nm_per_μm": 0, "efficiency_of_an_ideal_solar_cell_0.5_μm_thick_by_direct_absorption_percent": 11.8}, "ground_state": {"method": "r²SCAN", "program": "dft", "energy_above_hull_meV_per_atom": 0, "magnetic_order": "ferromagnetic", "kind_of_order_is_decided_in_this_method": false}, "notes_on_the_results": {"notes": ["Every transition is moved up by 1.92 eV, which makes the least direct gap 2.46 eV, as in HSE06. The band gap in HSE06 is 2.30 eV, and without a phonon or the flip of a spin nothing is absorbed between the two.", "The transition across r²SCAN's least direct gap, at a point near k = (0.18, 0.36, 0.44), is weak: its Kane energy 2|p|²/m is 0.06 eV, as a mean over polarisations (0.09 across c and 0.00 along c). No transition at that point up to 3.0 eV higher has a mean Kane energy of 1 eV. But absorption is strong just above that gap, so the transition across the least direct gap doesn't describe the edge.", "Up to 9 eV, the mean ε₂, smoothed by 0.1 eV, has 5 peaks, of which the lowest in energy and the most prominent are 2.3 at 2.6 eV, 2.7 at 3.0 eV, 2.0 at 5.8 eV and 2.3 at 6.6 eV.", "The mean index doesn't rise from 656 nm to 486, where it is 2.01 and 1.93, so it has no Abbe number.", "Sunlight (AM1.5G) offers 9.0 mA/cm² above the band gap of 2.30 eV, of which a film 500 nm thick on a mirror, with no reflection at its front, absorbs 6.5 by direct transitions. With only the radiative loss of a perfect absorber with that gap, a film's efficiency would be 11.8%. That is as uncertain as the absorption near the edge.", "The shift exceeds the gap that it corrects, so the strength of the absorption near the edge is uncertain. Where that absorption is strong, the index is uncertain too, even at long wavelengths. In a magnet one shift for all transitions is crude, and those within an ion's own shell, which colour many such crystals, are missing. Local fields, which are strong in a molecule or a molecular ion, would lower the index most along its bonds, and can halve the birefringence. If p, d or f levels of Sb form a band edge, spin–orbit coupling mixes them, which can brighten a weak or forbidden transition, though not one that parity forbids. r²SCAN misplaces the f levels of Eu, so the transitions from or to them are unreliable.", "The remaining notes are on the crystal's structure and ground state.", "Its Eu has a moment of about 6 μB, which marks it as trivalent, or nearly so. The real trivalent ion has no moment in its ground state, since its orbital moment, which is left out here, cancels its spin. r²SCAN also puts its one empty majority-spin 4f level at or just above the Fermi level, which closes any real gap or makes it far too narrow.", "The magnetic order is undecided, since the lowest states are too close to rank with confidence."]}, "run_times": {"this_property": ["HSE06 single point with band energies (12 atoms, 36 k-points, bands at 5 k-points, spin-polarised): 26 s on 16 vCPUs (AMD EPYC).", "r²SCAN single point with independent-particle optics (12 atoms, 144 k-points, 122 bands, k·p interpolation between the k-points, spin-polarised): 3.2 min on 4 vCPUs (Intel Xeon).", "r²SCAN single point with independent-particle optics (12 atoms, 144 k-points, 1 k-point for the optics, 30 empty bands, spin-polarised): 2.2 min on 4 vCPUs (Intel Xeon).", "Together these used 28 vCPU-minutes."]}}